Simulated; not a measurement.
{"formula": "SrCo6O11", "space_group": "P6_3/mmc", "property": "orbital make-up of the electronic states", "method": {"name": "r²SCAN+U (U = 2.3 eV on Co), with Löwdin's projections of the states", "program": "our DFT code", "known_error": "In our tests on eleven compounds of Cr to Ni, VASP's U, which acts on other orbitals than our DFT code's, gave the d states 1 to 9 points more of the valence edge, in one made the lowest empty state another band's, and moved the d states' centre up by up to 0.4 eV and the anion's p down by up to 0.6 in the five where those were compared, while another choice of orbitals often changes a share by 10 to 60% of itself."}, "notes": ["Our DFT code projects the states on free atoms' orbitals, made orthogonal by Löwdin's method, and our own script averages over energy, so counts and shares are approximate.", "A shell's centre is the mean energy of the middle 80% of its filled states, over all its element's atoms, and its marks are the means around their 10% and 90% points. Its count includes its share of the bonds, so a formally empty shell has one too.", "What a shell has below the lowest energy that is counted, as in the 2s bands of N, O and F, is left out, so its count can be short.", "Energies are from the valence-band top, and states are counted down to −12 eV. A shell may have gaps between its marks, so its centre is a mean and needn't be a level. Weight in a distant band can pull a mark far out, and the centre too.", "The U lowers the filled states of the shell that it acts on and raises the empty ones, so these figures depend on its size.", "The shares of the highest filled and the lowest empty state are means over any states that are degenerate with them. Those within 0.3 eV can differ, since a flatter band nearby can outweigh that state.", "The rest of the states lies in shells that aren't named, such as most elements' outer s, or in no orbital, as between the atoms. Most metals' empty p shells aren't projected on, so their neighbours' counts and shares take in part of that weight.", "The empty d shell of Sr is projected on for the shares, and not for the counts.", "The d shell of Sr is wide enough to take in part of the neighbours' states, so its weight in the filled states can be too high.", "The remaining notes are on the crystal's structure and ground state.", "In our tests on oxides, the gap in r²SCAN with a U missed measured ones by 0.5 eV on average, and was about as often too wide as too narrow.", "r²SCAN+U can choose the wrong magnetic order, or give one to a crystal that really has none."], "caution": "The crystal's structure or ground state is in some doubt; see the notes after the results.", "structure": {"cell": {"a": 5.594, "c": 12.728}, "sites": [["Sr", "2c", "1/3", "2/3", 0.25], ["Co", "2d", "1/3", "2/3", 0.75], ["Co", "4e", 0, 0, 0.1498], ["Co", "6g", 0.5, 0, 0], ["O", "4f", "1/3", "2/3", 0.5781], ["O", "6h", 0.8574, 0.7148, 0.25], ["O", "12k", 0.176, 0.352, 0.0781]], "relaxed_in": "r²SCAN+U (U = 2.3 eV on Co)", "starting_structure": "a calculated one from the Materials Project"}, "values": {"filled_shells": {"Co 3d": {"electrons_per_atom": 7.0, "centre_eV": -3.18, "lower_mark_eV": -6.3, "upper_mark_eV": -0.7}, "O 2p": {"electrons_per_atom": 5.0, "centre_eV": -3.68, "lower_mark_eV": -6.5, "upper_mark_eV": -1.0}}, "shares_within_0.3_eV_of_the_valence_band_top_percent": {"Co 3d": 64, "O 2p": 33, "the rest": 2}, "shares_within_0.3_eV_of_the_conduction_band_bottom_percent": {"Co 3d": 78, "O 2p": 19, "the rest": 2}, "shares_of_the_highest_filled_state_percent": {"Co 3d": 74, "O 2p": 24, "the rest": 2}, "shares_of_the_lowest_empty_state_percent": {"Co 3d": 78, "O 2p": 20, "Sr 4d": 1, "the rest": 2}}, "ground_state": {"method": "r²SCAN+U", "program": "our DFT code", "energy_above_hull_meV_per_atom": 40, "magnetic_order": "antiferromagnetic", "kind_of_order_is_decided_in_this_method": false}, "notes_on_the_results": {"notes": ["The remaining notes are on the crystal's structure and ground state.", "Another structure of this formula, one from the Materials Project in space group P6_3/mmc, which starts out like the crystal and relaxes to a lower minimum, lies 15 meV per atom below the crystal.", "The electrons with a U may settle in several states, and this is the lowest that a search found in this cell."]}, "run_times": {"this_property": ["Our DFT code, r²SCAN+U single point with density of states, 2 runs (72 atoms, 54 k-points, 300-point k-mesh for the density of states, spin-polarised): 30 to 31 min each on 16 vCPUs (AMD EPYC).", "Of these, the runs added for the analysis of the shells (methods run: r²SCAN+U) used 8.3 vCPU-hours.", "Of these, the runs added for the analysis of the band edges (methods run: r²SCAN+U) used 7.9 vCPU-hours.", "A calculation may also rest on runs that weren't added for it."]}}